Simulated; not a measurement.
{"formula": "Ca2Hf7O16", "space_group": "R-3", "property": "point defect", "of": {"defect": "La on Ca's site"}, "method": {"name": "HSE06 supercell at one k-point, with the atoms held where r²SCAN left them after a search in PBEsol, and corrected for its size", "program": "VASP 6.6.1, with our DFT code for the band gap and the permittivities, and pydefect 0.10.1 for the correction"}, "notes": ["Charges from +1 to −1 were calculated, in a supercell of 75 atoms whose images lie 9.5 Å apart. There, at one mean-value k-point, away from Γ, VASP relaxed eleven defect structures with PBEsol, and then, with r²SCAN, the best at each charge that the defect held. A relaxation stops, often at its first step in the second functional, once it is predicted to gain under 4 meV more in the first or 8 meV in the second, and that gain is counted. One that runs out of steps may have up to 50 meV left. The size correction (after Kumagai and Oba) uses a static permittivity of 18.3 to 18.9 by axis.", "Where La has a partly filled d or f shell, its levels are less sure, since its structures and spins come from semilocal functionals, and a hybrid too can misplace such a shell.", "This La has its usual valence at a charge of +1, so at −1 the last electrons may be trapped on the host's atoms beside it. Only the nearest neighbours are listed, so longer bonds may be left out.", "The remaining notes are on the crystal's structure and ground state.", "The gap in r²SCAN is typically 20 to 30% too narrow, by our tests."], "caution": "Some of these results are doubtful; see the notes after them.", "values": {"host_band_gap_eV": 5.98, "stable_charges": null, "transition_levels": [{"charges": "+1/-1", "above_valence_band_eV": null, "below_conduction_band_eV": null}]}, "structure": {"cell": {"a": 6.327, "c": 26.355}, "sites": [["Ca", "6c", 0, 0, 0.3333], ["Hf", "3a", 0, 0, 0], ["Hf", "18f", 0.0016, 0.3725, 0.8859], ["O", "6c", 0, 0, 0.238], ["O", "6c", 0, 0, 0.4263], ["O", "18f", 0.0076, 0.2882, 0.9596], ["O", "18f", 0.0135, 0.2876, 0.1361]], "relaxed_in": "r²SCAN", "starting_structure": "a calculated one from the Materials Project"}, "ground_state": {"method": "r²SCAN", "program": "our DFT code", "energy_above_hull_meV_per_atom": 3, "magnetic_order": "none"}, "notes_on_the_results": {"notes": ["VASP then ran HSE06 on two of the defect's structures and on the perfect cell, with the atoms held. Those are the states that were stable in r²SCAN or might become so, with any other spin that lay lowest in PBEsol but that neither of the two could hold, and the hybrid hasn't tested any other charge. The valence-band top is the perfect cell's highest level, moved by r²SCAN's step from its k-point to the true top, and the gap of 6.0 eV is HSE06's by our DFT code. These values leave out spin–orbit coupling, which hardly changes the ground state's gap.", "The study in r²SCAN has these doubts. At a charge of −1, but for the move of the conduction-band bottom to HSE06's, electrons are bound hardly more deeply than in the perfect crystal, if at all, and may lie on the host. So that charge isn't counted. Whether a charge more negative than 0 is stable isn't known, since that turns on an energy that this method can't give. The hybrid ran only on its structures, so a level beside a charge of −1 isn't settled here either.", "As the Fermi level rises through the gap, the defect's charge seems to go from +1 to −1. (+1/−1) isn't settled: at a charge of 0, the search for a trapped electron found only one that has at most a quarter of its orbital on any one atom, and whose depth this method can't give. Whatever that state's energy, the charges +1 and −1 cross 4.70 eV above the valence-band top and 1.28 eV below the conduction-band bottom, so the donor level is at least that deep. The charge of −1 may not be stable at all, since the state at a charge of 0 may lie lower.", "Counting from the valence-band top, the study from r²SCAN's energies, in the same gap, has (+1/−1) unsettled at 4.63 eV. Not all of that study's levels are settled.", "At a charge of +1, it has 8 O at 2.48 to 2.54 Å, where Ca had 8 O at 2.45 to 2.55 Å. At a charge of −1, it has 8 O at 2.46 to 2.54 Å, where Ca had 8 O at 2.45 to 2.55 Å.", "HSE06 often makes so wide a gap too narrow, by a few tenths of an eV or, in the widest, by over 2 eV, so levels may lie further from one edge or both than is given, and one just inside the true gap may be missed."], "on_the_method": {"known_error": "Twenty donors' levels were 0.13 eV from measured ones on average, but the eight deeper than 0.1 eV were 0.3 off and the worst 1.2."}}, "run_times": {"this_property": ["Our DFT code, r²SCAN single point (25 atoms, 32 k-points): 12 s on 4 vCPUs (Intel Xeon 6975P-C).", "Our DFT code, HSE06 single point with band energies (25 atoms, 25 k-points, bands at 2 k-points): 86 s on 16 vCPUs (AMD EPYC).", "Our DFT code, r²SCAN single point with band energies (25 atoms, 81 k-points, bands at 4 k-points): 24 s on 4 vCPUs (Intel Xeon 6975P-C).", "Our DFT code, r²SCAN DFPT Γ-point phonons, permittivity and Born charges with their ground state (25 atoms, 32 k-points, further k-points of its own for the field's response): 3.0 min on 4 vCPUs (AMD EPYC 9R45).", "pydefect, finite-size charge corrections, 17 runs: 2 to 3 s each on 4 vCPUs (AMD EPYC), summing to 42 s.", "Its runs, timed or not, include those on the perfect crystal, and the semilocal search for the defect's structures."]}}